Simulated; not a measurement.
{"formula": "NiPd2Sn4", "space_group": "C2/m", "property": "orbital make-up of the electronic states", "method": {"name": "r²SCAN, with Löwdin's projections of the states", "program": "our DFT code", "known_error": "In our tests on 61 crystals, our DFT code and VASP agreed within 0.05 eV on a centre and 1 point on a share nine times in ten, but another choice of orbitals often changes a share by 10 to 60% of itself, and typically moves a centre by 0.1 eV, or by 0.3 for an early metal's d and 0.7 for a metal's p."}, "notes": ["Our DFT code projects the states on free atoms' orbitals, made orthogonal by Löwdin's method, and our own script averages over energy, so counts and shares are approximate.", "A shell's centre is the mean energy of the middle 80% of its filled states, over all its element's atoms, and its marks are the means around their 10% and 90% points. Its count includes its share of the bonds, so a formally empty shell has one too.", "Energies are from the Fermi level, and states are counted down to −12 eV, or −17 for Sn 5s and Sn 5p. A shell may have gaps between its marks, so its centre is a mean and needn't be a level. Weight in a distant band can pull a mark far out, and the centre too.", "Densities of states are of both spins, and are converged to about 5%, except beside narrow peaks and in dips. Those at the Fermi level are averaged over about 0.1 eV, so beside a steep edge they take in its tail.", "The rest of the states lies in shells that aren't named, such as most elements' outer s, or in no orbital, as between the atoms. Most metals' empty p shells aren't projected on, so their neighbours' counts and shares take in part of that weight.", "These states are calculated without spin–orbit coupling, which would split Sn 5p."], "caution": "The crystal's structure or ground state is in some doubt; see the notes after the results.", "values": {"filled_shells": {"Ni 3d": {"electrons_per_atom": 8.9, "centre_eV": -1.98, "lower_mark_eV": -3.3, "upper_mark_eV": -1.1}, "Pd 4d": {"electrons_per_atom": 9.3, "centre_eV": -3.55, "lower_mark_eV": -5.1, "upper_mark_eV": -2.2}, "Sn 5s": {"electrons_per_atom": 1.5, "centre_eV": -7.26, "lower_mark_eV": -9.7, "upper_mark_eV": -2.2}, "Sn 5p": {"electrons_per_atom": 2.5, "centre_eV": -3.19, "lower_mark_eV": -7.2, "upper_mark_eV": -0.6}}, "states_at_the_fermi_level_per_eV_per_atom": 0.4, "mean_states_per_eV_per_atom_in_ranges_from_the_fermi_level": {"−1.5 to 0 eV": 0.54, "−0.3 to 0 eV": 0.42, "0 to 0.3 eV": 0.36, "0 to 1.5 eV": 0.36}, "shares_at_the_fermi_level_percent": {"Sn 5p": 55, "Ni 3d": 16, "Pd 4d": 13, "Sn 5s": 11, "the rest": 6}, "states_at_the_fermi_level_per_eV_per_atom_of_its_element": {"Ni 3d": 0.45, "Pd 4d": 0.18, "Sn 5s": 0.076, "Sn 5p": 0.39}}, "structure": {"cell": {"a": 13.024, "b": 3.754, "c": 6.587, "beta": 118.55}, "sites": [["Ni", "2a", 0, 0, 0], ["Pd", "4i", 0.2503, 0, 0.2834], ["Sn", "4i", 0.0963, 0, 0.4458], ["Sn", "4i", 0.3741, 0, 0.0472]], "relaxed_in": "r²SCAN", "starting_structure": "a calculated one from the Alexandria database"}, "ground_state": {"method": "r²SCAN", "program": "our DFT code", "energy_above_hull_meV_per_atom": 55, "magnetic_order": "none"}, "notes_on_the_results": {"notes": ["Within 1.5 eV of the Fermi level the density of states, per eV and atom and averaged over about 0.1 eV, is highest (0.81) at −1.45 eV. Within 1.5 eV of the Fermi level it is lowest (0.32) at +0.40 eV.", "The remaining notes are on the crystal's structure and ground state.", "The crystal's relaxation began in space group P-1 with 7 atoms in the primitive cell, and ended within 0.03 Å of the higher symmetry of space group C2/m.", "Another structure of this formula, one from Alexandria in space group R-3m, lies 21 meV per atom below the crystal."]}, "run_times": {"this_property": ["Our DFT code, r²SCAN single point with density of states (7 atoms, 360 k-points, 2,592-point k-mesh for the density of states): 39 s on 16 vCPUs (AMD EPYC)."]}}